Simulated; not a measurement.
{"formula": "ZnO", "space_group": "P6_3mc", "property": "surface energy and band edges", "of": {"face": "(1 0 -1 1)", "terminations": ["half a plane of Zn, with half a plane of O at 0.34 Å, Zn at 0.46 Å, O at 0.80 Å, O at 1.26 Å, half a plane of Zn at 1.37 Å, half a plane of O at 1.72 Å and 2 Zn at 2.75 Å beneath it as cut", "half a plane of O, with half a plane of Zn at 0.34 Å, Zn at 0.80 Å, half a plane of O at 1.37 Å, half a plane of Zn at 1.72 Å and 2 O at 2.75 Å beneath it as cut"]}, "method": {"name": "r²SCAN on a slab, with HSE06 for the band edges that are marked so", "program": "dft", "known_error": "We haven't tested such a face's values against measurement."}, "notes": ["The surface stress is rough: in our test on one face of a metal, it went from 0.8 to 1.9 N/m with the mesh and the thickness.", "The cut isn't flat, but goes round some atoms.", "The cut breaks 13.6 Zn–O (1.97 Å) bonds per nm², for the two new faces together.", "The slab's two sides differ, so its energy and stress are their means, and any pair of numbers is in the order of the terminations.", "The slab is bare and stoichiometric. A learned potential (PET-OMat) chose its cut and starting positions, from which r²SCAN relaxed it, with its middle held. A reconstruction may have been missed.", "The remaining notes are on the crystal's structure and ground state.", "A crystal with this formula and space group has been made, but this one began from another, predicted structure, and needn't have the same arrangement of atoms.", "The gap of an oxide of Zn, Cd, In or tetravalent Sn in r²SCAN is often half the real one."], "caution": "Some of these results are doubtful; see the notes after them.", "values": {"mean_surface_energy_J_per_m2": 1.58, "ionisation_energy_eV": null, "electron_affinity_eV": null, "mean_tensile_surface_stress_averaged_over_directions_N_per_m": -0.7, "outer_atoms_move_out_from_slab_middle_A": [{"Zn": -0.46}, {"O": -0.24}]}, "structure": {"cell": {"a": 3.224, "c": 15.732}, "sites": [["Zn", "2a", 0, 0, 0], ["Zn", "2b", "1/3", "2/3", 0.1665], ["Zn", "2b", "1/3", "2/3", 0.8333], ["O", "2a", 0, 0, 0.1252], ["O", "2b", "1/3", "2/3", 0.292], ["O", "2b", "1/3", "2/3", 0.9588]], "relaxed_in": "r²SCAN", "starting_structure": "a calculated one from the Open Quantum Materials Database", "slab": {"atoms": 72, "thickness_A": 16.5, "surface_cell": {"a": 3.22, "b": 16.06, "gamma": 84.2}}}, "ground_state": {"method": "r²SCAN", "program": "dft", "energy_above_hull_meV_per_atom": 6, "magnetic_order": "none"}, "notes_on_the_results": {"notes": ["Once relaxed, the slab seems to have an electric field inside, which tilts its levels from one face to the other. So its levels are unreliable, and aren't given as values.", "The slab has next to no gap, because its faces have states of their own or charge passes between them. Moments or a larger reconstruction could open a gap and lower the energy.", "The remaining notes are on the crystal's structure and ground state.", "The crystal lies 6 meV per atom above another structure of this formula, a measured one (COD 2300450) in space group P6_3mc too but with its atoms arranged differently."]}, "run_times": {"this_property": ["The learned potential PET-OMat, first guess at the structure, which DFT may not use (12 atoms): 8 s on 4 vCPUs (AMD EPYC).", "The learned potential PET-OMat, screening and relaxations of candidate slabs, 3 runs (at most 128 atoms): from 2.2 min (1 face) to 7.4 min (13 faces) on 16 vCPUs, summing to 13 min.", "r²SCAN relaxation in a fixed cell, 9 runs (cell with vacuum): from 24 s (48 atoms, 5 k-points, 5 steps) to 1.7 min (72 atoms, 14 k-points, 7 steps) on 16 vCPUs (AMD EPYC), summing to 8.2 min.", "r²SCAN single point, 16 runs: from 17 s (48 atoms, 10 k-points, cell with vacuum) to 4.7 min (72 atoms, 68 k-points, cell with vacuum) on 16 vCPUs (AMD EPYC), summing to 18 min.", "r²SCAN single point, 7 runs: from 18 s (12 atoms, 120 k-points) to 46 s (84 atoms, 3 k-points, cell with vacuum) on 4 vCPUs (AMD EPYC), summing to 3.3 min.", "r²SCAN single point with band energies, 4 runs (cell with vacuum): from 1.9 min (72 atoms, 18 k-points, bands at 25 k-points) to 3.1 min (132 atoms, 8 k-points, bands at 18 k-points) on 16 vCPUs (AMD EPYC), summing to 9.4 min.", "r²SCAN single point with band energies, 2 runs (12 atoms, bands at 1 k-point): 8 s (98 k-points) and 10 s (162 k-points) on 4 vCPUs (AMD EPYC).", "HSE06 single point (12 atoms, 162 k-points): 12 s on 16 vCPUs (AMD EPYC).", "HSE06 single point, 4 runs (cell with vacuum): from 85 s (48 atoms, 5 k-points) to 2.8 min (48 atoms, 14 k-points) on 16 vCPUs (AMD EPYC), summing to 7.9 min.", "Together these used 15 vCPU-hours.", "These runs were for 4 cuts of its faces together."]}}